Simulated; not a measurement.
{"formula": "Ba3TiIr2O9", "space_group": "P6_3/mmc", "property": "relaxed structure and formation energy", "method": {"name": "r²SCAN", "program": "Our DFT code, and our DFT code for spin–orbit coupling, in r²SCAN's locally collinear form", "known_error": "On oxides and halides in our tests, it missed measured formation enthalpies by 0.07 eV per atom and volumes by 1% on average. Its competing phases and elements may have used any of our builds. Put on one zero, their energies agreed within 0.13 meV per atom in nine of ten, but about one magnetic run in fifty ended in another state."}, "notes": ["A learned potential took the relaxation's first steps, and DFT finished it. No distortion of lower symmetry was looked for, except any that an order of spins or orbitals brings, so the crystal may be unstable against one.", "The hull is built from a list of measured and predicted phases of these elements, in the same method. Most of those were relaxed by a learned potential and then loosely by DFT, which in a few left the potential's cell as it was.", "In our tests the cohesive energies of 22 transition metals missed by 0.4 eV per atom on average, and a compound carries its elements' errors in proportion.", "The states at the Fermi level are averaged over about 0.1 eV.", "A label such as Ba1 counts that element's sites, in the structure's order.", "Our list of phases has no other structure of this formula, so none was compared.", "Without a U, r²SCAN can turn an insulating oxide or halide with moments into a metal.", "The magnetic orders were compared without spin–orbit coupling, which is strong on Ir, and can change which is lowest.", "r²SCAN can give a metal moments that are too large, or that the real one lacks, and can choose the wrong order."], "caution": "Some of these results are doubtful; see the notes after them.", "values": {"formation_energy_eV_per_atom": -2.378, "energy_above_hull_meV_per_atom": 0, "cohesive_energy_eV_per_atom": 5.75, "band_gap_eV": 0.0, "states_at_fermi_level_per_eV_per_atom": 0.26, "unenhanced_sommerfeld_coefficient_mJ_per_K2_per_mol_of_atoms": 0.61, "density_g_per_cm3": 8.16, "volume_Å3_per_atom": 13.4, "magnetic_order": "ferromagnetic", "kind_of_order_is_decided_in_this_method": true, "net_moment_μB_per_formula_unit": 2.0, "formation_energy_with_spin_orbit_eV_per_atom": -2.397, "band_gap_with_spin_orbit_eV": 0.0, "states_at_fermi_level_with_spin_orbit_per_eV_per_atom": 0.17, "dimensions_of_bonding": 3, "is_polar": false, "nearest_neighbours_Å": {"Ti–O": 1.97, "Ir–O": 2.01, "Ba–O": 2.86}, "neighbours": {"Ba1": "12 O (6 at 2.86 and 6 at 2.93 Å) [BaO₁₂ anticuboctahedron]", "Ba2": "12 O (6 at 2.86, 3 at 2.89 and 3 at 2.91 Å) [BaO₁₂ cuboctahedron]", "Ti": "6 O at 1.97 Å [TiO₆ octahedron]", "Ir": "6 O (3 at 2.01 and 3 at 2.02 Å) [IrO₆ octahedron, angles 82 to 93°]", "O1": "2 Ir at 2.02 Å (82° apart) and 4 Ba (2 at 2.86 and 2 at 2.89 Å)", "O2": "1 Ti at 1.97 Å, 1 Ir at 2.01 Å (Ti–O–Ir 179°) and 4 Ba (2 at 2.86, 1 at 2.91 and 1 at 2.93 Å)"}, "shortest_distances_of_other_pairs_Å": {"Ir–Ir": 2.65, "Ba–Ir": 3.43, "Ba–Ti": 3.53, "Ti–Ir": 3.98}, "lowest_mixture_of_other_formulas": [{"formula": "Ba4TiIr3O12", "space_group": "R-3m", "share_of_atoms": 0.889, "formation_energy_eV_per_atom": -2.244, "structure_is_by_analogy": true}, {"formula": "BaTiO3", "space_group": "R3m", "share_of_atoms": 0.111, "formation_energy_eV_per_atom": -3.408, "structure_is_from": "the Materials Project"}], "energy_above_that_mixture_meV_per_atom": -5}, "structure": {"cell": {"a": 5.711, "c": 14.235}, "sites": [["Ba", "2b", 0, 0, 0.25], ["Ba", "4f", "1/3", "2/3", 0.0892], ["Ti", "2a", 0, 0, 0], ["Ir", "4f", "1/3", "2/3", 0.6569], ["O", "6h", 0.5125, 0.025, 0.25], ["O", "12k", 0.1642, 0.3284, 0.5785]], "relaxed_in": "r²SCAN", "before_relaxation": {"source": "a guess, made by putting other elements into another crystal's structure, and relaxing or resizing it with learned potentials", "space_group": "P6_3/mmc", "cell": {"a": 5.709, "c": 14.295}, "sites": [["Ba", "2b", 0, 0, 0.25], ["Ba", "4f", "1/3", "2/3", 0.0883], ["Ti", "2a", 0, 0, 0], ["Ir", "4f", "1/3", "2/3", 0.6565], ["O", "6h", 0.5139, 0.0278, 0.25], ["O", "12k", 0.1643, 0.3286, 0.5782]]}}, "notes_on_the_results": {"notes": ["The values with spin–orbit coupling rest on a further run, with no atom moved and the spins started along c. All the others leave it out. In our tests on six compounds, our DFT code and VASP differed by 0.01 eV per atom on average in the coupling's effect on the formation energy. The states vary steeply with energy near the Fermi level, so their average can be far from the density at that level itself.", "Through its 12 O, Ba1 shares faces with 6 Ba, 2 Ti and 6 Ir, and corners with 12 Ba. Through its 12 O, Ba2 shares faces with 7 Ba, 3 Ti and 4 Ir, and corners with 9 Ba and 3 Ir. Through its 6 O, Ti shares faces with 8 Ba, and corners with 6 Ir. Through its 6 O, Ir shares faces with 7 Ba and 1 Ir, and corners with 3 Ba and 3 Ti.", "The formation energy is relative to bcc Ba, ω-Ti (lower in r²SCAN than its usual form), fcc Ir and O₂ molecules.", "The relaxed crystal is itself among the listed phases, one built by analogy with a form of Ba₃ZrIr₂O₉.", "The Ir ions lie on a symmetry axis and, by a rough count from the net moment, may have their d level partly filled, and no run started from a Jahn–Teller distortion that alternates from ion to ion. So r²SCAN could have missed a gap that needs such a distortion, or an order of the orbitals or charges.", "Its Fermi level lies about 0.5 eV below a gap of about 1.6 eV, with 4 holes between them for every 30 atoms.", "Spin–orbit coupling takes its largest spin moment from 0.49 to 0.31 μB.", "The run with the coupling was started afresh, and also from larger moments. The starts ended within 0.1 meV per atom of each other, and the first is given.", "With spin–orbit coupling, Ir's spin density can point many ways within each atom, and r²SCAN has no unique form for that. The run with it takes the locally collinear form, which follows the spin's direction at each point. The gap and Ir's spin can depend strongly on that choice, and on the code. The projected form, which is our DFT code's default and takes only the spin along one axis, tends to give narrower gaps, and the multicollinear form wider ones. None is known to be the most accurate. We haven't tested this form's energies or densities of states against another code."]}, "run_times": {"relaxation_and_ground_state": ["The learned potential PET-MAD, first guess at the structure, which DFT may not use (30 atoms): 13 s on 4 vCPUs (AMD EPYC).", "Our DFT code, r²SCAN single point, 2 runs (30 atoms): 21 s (108 k-points, light settings) and 27 s (32 k-points, spin-polarised) on 4 vCPUs (AMD EPYC).", "Our DFT code, r²SCAN single point, 12 runs (spin-polarised): from 12 s (30 atoms, 108 k-points, light settings) to 70 s (30 atoms, 324 k-points) on 16 vCPUs (AMD EPYC), summing to 6.2 min.", "Our DFT code, r²SCAN relaxation, 2 runs (30 atoms, 147 k-points, spin-polarised): 28 s (6 steps) and 57 s (5 steps) on 16 vCPUs (AMD EPYC).", "Our DFT code, r²SCAN single point, 4 runs (spin-polarised, light settings): from 48 s (30 atoms, 108 k-points) to 23 min (120 atoms, 48 k-points) on 16 vCPUs (AMD EPYC), summing to 27 min.", "Our DFT code, r²SCAN single point with band energies, 2 runs (30 atoms, 324 k-points, spin-polarised): 31 s (bands at 5 k-points) and 65 s (bands at 71 k-points) on 16 vCPUs (AMD EPYC).", "Our DFT code, r²SCAN single point (30 atoms, 50 k-points, with the density of states on a finer mesh, spin-polarised): 85 s on 16 vCPUs (Intel Xeon).", "Our DFT code, r²SCAN+SOC single point, 2 runs (30 atoms, 50 k-points, with the density of states on a finer mesh): 6.8 to 7.6 min each on 16 vCPUs (Intel Xeon).", "Together these used 14 vCPU-hours."]}}